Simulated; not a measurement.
{"formula": "Na2Cu(NO3)4", "space_group": "P2_1/c", "property": "barrier to an ion's migration", "of": {"ion": "Na", "charge": 1, "mechanism": "interstitial", "path": "the easiest"}, "method": {"name": "HSE06 in a supercell, on paths from nudged elastic bands in the learned potential PET-OMat", "program": "The DFT code, with UPET 0.3.1 and ASE 3.30 for the paths", "known_error": "In our tests on 21 barriers of charged defects in insulators, nearly all of them vacancies, HSE06 missed the measured one by 0.16 eV on average and was too low in 17, where r²SCAN missed by 0.13 eV; none of those tests was on a magnet."}, "notes": ["The barrier is the least energy, above the lowest form of one isolated interstitial, at which the hops that were found join into an endless path. The energy to make the interstitial, its binding to other defects, and zero-point motion are left out.", "The supercell has 76 atoms and repeats every 10.4 Å, with the crystal's lattice held. The interstitial is made by adding Na⁺, against a uniform background charge, so no polaron goes with it. The lattice is r²SCAN's, and HSE06's own could give another barrier. The potential has no notion of charge, so its own energies may be those of another charge.", "The potential's own figures, the hops' lengths and the size corrections come from structures that the learned potential PET-OMat relaxed and DFT didn't. The potential was trained on PBE, and has no notion of charge.", "Each energy has its own size correction, for the strain between the defect and its periodic copies, which the potential finds in a cell of 304 atoms.", "HSE06 samples the supercell's whole zone with one special k-point.", "The search follows a limited number of forms and hops, and can miss a lower path.", "Fixed settings of the search for hops, unless a run says otherwise: BFGS relaxes the defect's forms to 0.015 eV/Å or for 150 steps, whichever comes first. Each hop is first relaxed halfway along, in up to 5 of the roomiest ways past the atoms in between. Only hops that may bear on a barrier, and a few more, get a band, by one of those ways. Another way gets one only if its middle lies below that band's top, so a lower way can be missed. A band starts with 5 to 9 images between its ends, and has springs of 1 eV/Å² and the improved tangent. FIRE moves it to 0.3 eV/Å or for 25 steps, and then, with its top image climbing and looser limits for the others, to 0.04 eV/Å or for 80 steps. A band that passes a resting place is split there. A top image that hasn't settled is then moved on its own, by BFGS. A hop is given up if its ends relax to other places, if over 0.12 eV/Å is left on its top image, or if an atom jumps over 2.2 Å between images. In a larger cell BFGS relaxes each form and saddle to 0.01 eV/Å or for 110 steps, with a saddle kept from moving along its unstable mode, or along its band if none is found. It counts as lost there if its fastest atom's distance to one of its 4 nearest neighbours changes by over 0.3 Å. Any band still running 120 minutes into the search is stopped, and so is any relaxation at 180 minutes.", "Fixed settings of the denser bands in PET-OMat: up to 12 hops that still have no saddle, and may decide the easiest path or the barrier that was asked for, get such bands from two starts, and keep the lower. Those have 7 to 35 images between their ends, whatever number the run has set, and springs of 5 eV/Å². FIRE moves them whole for up to 250 steps, and only then do their top images climb, by BFGS. They are given up 220 minutes into the search, and in this potential the search's other two limits on time are 180 minutes longer than usual.", "Fixed settings of DFT's correction of a hop: it takes up to 10 quasi-Newton steps, which start from the potential's force constants and move no atom over 0.2 Å. They end once the next is predicted to change the energy by under 0.02 eV, or 0.06 after the last that is allowed, and that change is added. A saddle whose first forces reach 0.15 eV/Å (rms) is also tested by a step off it, if any step is left. HSE06 takes its own such steps after the semilocal functional's, from that one's geometry and force constants wherever it has settled the cell.", "The remaining notes are on the crystal's structure and ground state.", "r²SCAN can choose the wrong magnetic order, or give one to a crystal that really has none."], "caution": "Some of these results are doubtful; see the notes after them.", "values": {"barrier_eV": 0.56, "path_crosses_the_crystal": "along b", "hops_calculated_in_DFT": [{"between": "two like interstitial sites", "length_Å": 4.08, "saddle_above_the_lowest_form_eV": 0.56}, {"between": "two like interstitial sites", "atoms_move_in_step": false, "atoms_move_by_Å": [3.46, 2.63], "saddle_above_the_lowest_form_eV": 0.65}], "neighbours_of_the_moving_ion": {"at_the_limiting_saddle": "4 O at 2.21 to 2.49 Å and 2 N at 2.51 to 2.80 Å", "nearest_other_atom_there": "O at 2.74 Å", "nearest_O_there_had_they_not_moved": "1.79 to 2.45 Å"}, "size_correction_in_the_barrier_eV": 0.02, "by_the_learned_potential_alone": {"barrier_eV": 0.59, "energies_along_the_limiting_hop_without_size_correction_eV": [0.0, 0.11, 0.4, 0.57, 0.53, 0.48, 0.35, 0.14, 0.03], "limiting_hop_bows_by_Å": 0.4}}, "structure": {"cell": {"a": 6.989, "b": 7.705, "c": 8.946, "beta": 91.17}, "sites": [["Na", "4e", 0.2784, 0.0638, 0.3855], ["Cu", "2a", 0, 0, 0], ["N", "4e", 0.1428, 0.1019, 0.7276], ["N", "4e", 0.3043, 0.7118, 0.5608], ["O", "4e", 0.0466, 0.5251, 0.1886], ["O", "4e", 0.1494, 0.1453, 0.8675], ["O", "4e", 0.1678, 0.6992, 0.4626], ["O", "4e", 0.2348, 0.1916, 0.6411], ["O", "4e", 0.3252, 0.5971, 0.6554], ["O", "4e", 0.4083, 0.6588, 0.0535]], "relaxed_in": "r²SCAN", "starting_structure": "a calculated one from the Materials Project"}, "ground_state": {"method": "r²SCAN", "program": "dft", "energy_above_hull_meV_per_atom": 0, "magnetic_order": "ferromagnetic", "kind_of_order_is_decided_in_this_method": false}, "notes_on_the_results": {"notes": ["As the potential relaxes it, without DFT, the interstitial is at (0.51, 0.16, 0.18), with 6 O at 2.28 to 2.51 Å and 3 N at 2.74 to 3.12 Å.", "For comparison, r²SCAN by the DFT code puts the limiting saddle 0.54 eV above the same form of the interstitial, with the same correction for the cell's size, where HSE06 has 0.56.", "The supercell's net moment is 4.0 μB with the interstitial at rest, and 4.0 at the saddle. Each was started from one pattern of spins, and other states of the spins or orbitals, which weren't searched, could shift the barrier.", "On the interstitial as r²SCAN had relaxed it, HSE06 found forces of 0.71 eV/Å (rms), and took 2 steps, which moved atoms by up to 0.07 Å. On the saddle as r²SCAN had relaxed it, HSE06 found forces of 0.75 eV/Å (rms), and took 2 steps, which moved atoms by up to 0.11 Å.", "Of 10 candidate hops, the potential has a finished band for each. With no correction for the cell's size, it has the limiting hop's top at 0.57 eV. The lowest hops that this calculation left to the potential are one of 4.03 Å, with its top at 0.67 eV; one in which 2 atoms move, but not in step, by 4.51 and 2.63 Å, at 0.77 eV by a path that bows 3.2 Å; one in which 2 atoms move, but not in step, by 3.70 and 2.63 Å, at 0.81 eV.", "To the potential this lattice is squeezed, with a mean pressure of 1.9 GPa, which can shift its own values. PET-OMat takes no spins as input, and learned mostly from parallel ones.", "In the supercell the potential has 0.57 eV for the saddle that limits its own easiest path, and on the same structures, with no atom moved, a second potential, MACE-MPA-0, has 0.54 eV.", "The remaining notes are on the crystal's structure and ground state.", "The magnetic order is undecided, since the lowest states are too close to rank with confidence.", "The gap depends on the order: in r²SCAN and on the same k-points, another state, with opposed spins and no net moment, has a gap that is 0.05 eV wider.", "Without a U, the gap in r²SCAN of a compound with moments on an open d shell can be several times too narrow."]}, "run_times": {"this_property": ["PBEsol+U single point, 2 runs (38 atoms, 8 k-points, spin-polarised): 16 to 18 s each on 4 vCPUs (Intel Xeon).", "PBEsol+U search for the lowest filling of the orbitals (38 atoms, 8 k-points, spin-polarised, light settings): 25 s on 4 vCPUs (Intel Xeon).", "HSE06 single point, 13 runs (spin-polarised): from 16 s (38 atoms, 4 k-points) to 2.9 min (77 atoms, 1 k-point, charged cell) on 16 vCPUs, summing to 17 min.", "r²SCAN single point, 10 runs (spin-polarised): from 17 s (38 atoms, 4 k-points) to 76 s (77 atoms, 1 k-point, charged cell) on 4 vCPUs (Intel Xeon), summing to 6.5 min.", "The learned potential PET-OMat, relaxations and nudged elastic bands for an interstitial's hops, then single points of the smaller cell in MACE-MPA-0 (77 atoms, at least 10 paths, minima and saddles relaxed again with 305 atoms): 1.8 h on 16 vCPUs (AMD EPYC).", "The learned potential PET-OMat, finite-difference Hessian to precondition DFT's steps, 3 runs (77 atoms): 37 to 77 s each on 4 vCPUs, summing to 3.1 min.", "Together these used 34 vCPU-hours."]}}